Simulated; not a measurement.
{"formula": "BaYCuSe3", "space_group": "Cmcm", "property": "doping limits", "method": {"name": "r²SCAN+rVV10 supercells of the charged native defects, at one k-point, corrected for their size, and set against HSE06's band edges", "program": "VASP 6.6.1, with our DFT code for the band edges and the permittivity, and pydefect 0.10.1 for the correction", "known_error": "Where two crystals' limits differed by 0.75 eV or more, the one with the lower value had reached the higher measured carrier density in 26 of 26 p-type pairs, mostly against three oxides, and 36 of 47 n-type ones, and in wide gaps the limits can be too hopeful by 0.7 eV or more."}, "notes": ["The limits are from vacancies of Ba, Y, Cu and Se; interstitial Ba, Y, Cu and Se; the antisites Se on Ba, Se on Y, Se on Cu, Ba on Se, Ba on Cu, Y on Se, Y on Ba, Y on Cu, Cu on Se, Ba on Y, Cu on Ba and Cu on Y. Net charges are in brackets, with any spin. With its electrons paired, each is taken at its usual charges, or, if it has none, at growing charges of both signs, up to one that is too great for it, and beyond 4 only as far as its ions' full charges lead. Unpaired electrons are tried where one of those states has a level for them. A listed state needn't be the defect's stable one anywhere in the gap, and at a high charge may include carriers that the host traps beside it. The supercell has 60 atoms, and its images lie 10.6 Å apart. There, at one mean-value k-point, away from Γ, VASP relaxed 118 defect structures with PBEsol, and then, with r²SCAN+rVV10, each defect's best at each charge that it held. A relaxation stops, often at its first step in the second functional, once it is predicted to gain under 4 meV more in the first or 8 meV in the second, and that gain is counted. One that runs out of steps may have up to 50 meV left. The size correction (after Kumagai and Oba) uses a static permittivity of 12.4 to 15.9 by axis.", "A limit is the Fermi level at which the first of these native defects costs nothing, and says nothing of whether a dopant dissolves or is shallow.", "The remaining notes are on the crystal's structure and ground state.", "r²SCAN+rVV10 puts Cu's and Ag's filled d levels too high, so such a compound's gap is typically 0.6 to 1.1 eV too narrow, and can close."], "values": {"host_band_gap_eV": 1.78, "p_type_limit_above_valence_band_eV": -0.5, "n_type_limit_below_conduction_band_eV": 0.45, "growth_for_these_limits": "the best for each doping"}, "structure": {"cell": {"a": 4.148, "b": 13.908, "c": 10.591}, "sites": [["Ba", "4c", 0, 0.2538, 0.25], ["Y", "4a", 0, 0, 0], ["Cu", "4c", 0, 0.533, 0.25], ["Se", "4c", 0, 0.9321, 0.25], ["Se", "8f", 0, 0.3648, 0.5616]], "relaxed_in": "r²SCAN+rVV10", "starting_structure": "a calculated one from the Materials Project"}, "ground_state": {"method": "r²SCAN+rVV10", "program": "our DFT code", "energy_above_hull_meV_per_atom": 0, "magnetic_order": "none"}, "notes_on_the_results": {"notes": ["Aligned by the mean electrostatic potential, HSE06's valence-band top lies 0.50 eV below r²SCAN+rVV10's, and its conduction-band bottom 0.09 eV above r²SCAN+rVV10's, whose gap is 1.19 eV with the supercell's settings. The chemical potentials are bounded by the crystal's competing phases, calculated in our DFT code with r²SCAN+rVV10 at 0 K. Any lower form of its own formula is ignored.", "p-type limit: −0.50 eV, counted from the valence-band top into the gap, and so inside the band. Only with the Fermi level there would interstitial Cu (+) cost nothing. This is in the growth that favours p-type doping most, with chemical potentials, counted from the elements at 0 K, of −4.65 eV for Ba, −5.53 eV for Y, −0.55 eV for Cu and −0.14 eV for Se, in equilibrium with solid BaY₂Se₄ from the Materials Project, solid BaSe from the Materials Project and solid BaSe₃ from the Materials Project.", "In that growth, with the Fermi level at the valence-band top, the formation energies, in the order in which the donors would pin it, are 0.50 eV for interstitial Cu (+), 2.33 eV for Se on Cu (3+), 0.93 eV for Y on Ba (+), 1.93 eV for the Se vacancy (2+), 1.95 eV for Y on Cu (2+), 5.19 eV for Ba on Se (4+), 3.93 eV for interstitial Y (3+), 1.36 eV for Se on Y (+), 7.67 eV for Y on Se (5+), 1.55 eV for Se on Cu (+), 7.25 eV for Y on Se (4+, spin 1/2), 5.52 eV for Ba on Se (3+, spin 1/2), 4.35 eV for interstitial Ba (2+), 6.79 eV for Y on Se (3+), 6.06 eV for Ba on Se (2+), 3.71 eV for Cu on Se (+), 7.67 eV for Y on Se (2+, spin 1/2), 4.06 eV for Ba on Cu (+) and 9.14 eV for Y on Se (+, spin 1). Where a defect costs more at a greater charge, by these energies it never takes that charge with the Fermi level in the gap. Interstitial Cu (+) has 4 Se at 2.37 to 2.66 Å and 1 Y at 2.89 Å.", "n-type limit: 0.45 eV, counted from the conduction-band bottom into the gap. With the Fermi level there, the Cu vacancy (−) costs nothing. This is in the growth that favours n-type doping most, with chemical potentials, counted from the elements at 0 K, of −3.55 eV for Ba, −3.88 eV for Y, 0.00 eV for Cu and −1.24 eV for Se, in equilibrium with elemental Cu, solid BaY₂Se₄ from the Materials Project and solid BaSe from the Materials Project.", "In that growth, with the Fermi level at the conduction-band bottom, the formation energies, in the order in which the acceptors would pin it, are −0.45 eV for the Cu vacancy (−), −0.02 eV for the Ba vacancy (2−), 0.65 eV for the Y vacancy (3−), 0.79 eV for Cu on Y (2−), 1.39 eV for the Y vacancy (2−, spin 1/2), 0.81 eV for Cu on Ba (−), 0.86 eV for Ba on Y (−), 3.15 eV for Se on Y (3−), 4.22 eV for Se on Ba (4−), 3.28 eV for Se on Ba (3−, spin 1/2), 2.53 eV for Se on Ba (2−), 1.72 eV for Cu on Y (−, spin 1/2), 3.53 eV for interstitial Se (2−), 3.55 eV for Se on Y (2−, spin 1/2), 3.80 eV for Cu on Se (−), 3.96 eV for Se on Ba (−, spin 1/2), 4.15 eV for Se on Y (−), 10.05 eV for Ba on Se (2−) and 8.94 eV for Y on Se (−). Where a defect costs more at a greater charge, by these energies it never takes that charge with the Fermi level in the gap. Around the Cu vacancy (−), its 4 nearest Se (at first 2.45 to 2.50 Å away) move about 0.1 Å outwards.", "Se on Ba (2+), Se on Ba (+), Se on Y (3+), Se on Y (2+), Se on Cu (2+), Cu on Se (3+) and Cu on Se (2+) are left out, since each doesn't hold that charge here, and takes electrons from the valence band or from distant atoms. The Se vacancy (2−), the Se vacancy (−), interstitial Se (−), Se on Y (5−), Se on Y (4−), Ba on Se (4−), Ba on Se (−), Ba on Se (3−), Y on Se (3−), Y on Se (2−), Cu on Se (3−) and Cu on Se (2−) are left out, since each doesn't hold that charge here, and gives electrons to the conduction band or to distant atoms. Whether a defect holds a charge was tested only in PBEsol or r²SCAN, so a state that is left out might be held with the Fermi level between r²SCAN's band edge and HSE06's. The p-type limit lies beyond r²SCAN's own band edge, so such a state could pin the Fermi level sooner. A hole or an electron in a wide orbital that is made of a band's own states is taken to move with that band's edge from r²SCAN to HSE06. The formation energies above include that change, which is 0.50 eV for Se on Ba (−, spin 1/2), 0.18 eV for Ba on Se (2−) and 0.18 eV for Y on Se (−)."]}, "run_times": {"this_property": ["Our DFT code, r²SCAN single point, 2 runs (12 atoms): 16 s (144 k-points) and 19 s (48 k-points) on 4 vCPUs (AMD EPYC).", "Our DFT code, r²SCAN single point with band energies, 2 runs (12 atoms, 48 k-points): 17 s (bands at 8 k-points) and 29 s (bands at 52 k-points) on 4 vCPUs (AMD EPYC).", "Our DFT code, HSE06 single point with band energies (12 atoms, 81 k-points, bands at 2 k-points): 4.0 min on 16 vCPUs (AMD EPYC).", "Our DFT code, r²SCAN single point with band energies (12 atoms, 96 k-points, bands at 4 k-points): 18 s on 4 vCPUs (AMD EPYC).", "Our DFT code, r²SCAN DFPT Γ-point phonons, permittivity and Born charges with their ground state (12 atoms, 96 k-points, further k-points of its own for the field's response): 79 s on 16 vCPUs (AMD EPYC).", "pydefect, finite-size charge corrections, 157 runs: 2 to 3 s each on 4 vCPUs (AMD EPYC), summing to 6.7 min.", "Its runs, timed or not, include those on the perfect crystal, and any on an element, but not those behind its hull of competing phases."]}}